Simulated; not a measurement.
{"formula": "Ba2PdPtO6", "space_group": "P-3m1", "property": "relaxed structure and formation energy", "method": {"name": "r²SCAN", "program": "dft", "known_error": "On oxides and halides in our tests, it missed measured formation enthalpies by 0.07 eV per atom and volumes by 1% on average. Its competing phases and elements may have used any of our builds. Put on one zero, their energies agreed within 0.13 meV per atom in nine of ten, but about one magnetic run in fifty ended in another state."}, "notes": ["A learned potential took the relaxation's first steps, and DFT finished it. No distortion of lower symmetry was looked for, except any that an order of spins or orbitals brings, so the crystal may be unstable against one.", "The values with spin–orbit coupling rest on a further run, with no atom moved. All the others leave it out.", "The hull is built from a list of measured and predicted phases of these elements, in the same method. Most of those were relaxed by a learned potential and then loosely by DFT, which in a few left the potential's cell as it was.", "In our tests the cohesive energies of 22 transition metals missed by 0.4 eV per atom on average, and a compound carries its elements' errors in proportion.", "The formation energy is relative to bcc Ba, fcc Pd (ferromagnetic in r²SCAN, unlike the real metal; the moments lower that metal by about 10 meV per Pd atom), fcc Pt and O₂ molecules.", "Our list of phases has no other structure of this formula, so none was compared.", "In our tests on compounds of Rh, Ir, Pd, Pt or Au with oxygen or a halogen, the gap in r²SCAN was typically 30 to 50% narrower than HSE06's, which may itself be too wide."], "caution": "Some of these results are doubtful; see the notes after them.", "values": {"formation_energy_eV_per_atom": -1.669, "energy_above_hull_meV_per_atom": 32, "cohesive_energy_eV_per_atom": 4.76, "band_gap_eV": 1.55, "gap_is_direct": false, "least_direct_gap_eV": 1.89, "density_g_per_cm3": 7.42, "volume_Å3_per_atom": 15.05, "magnetic_order": "none", "formation_energy_with_spin_orbit_eV_per_atom": -1.678, "band_gap_with_spin_orbit_eV": 1.45, "least_direct_gap_with_spin_orbit_eV": 1.8, "dimensions_of_bonding": 3, "is_polar": false, "nearest_neighbours_Å": {"Pd–O": 2.02, "Pt–O": 2.03, "Ba–O": 2.85}, "neighbours": {"Ba": "12 O (6 at 2.85, 3 at 3.17 and 3 at 3.26 Å) [BaO₁₂ anticuboctahedron]", "Pd": "6 O at 2.02 Å [PdO₆ octahedron, angles 81 to 99°]", "Pt": "6 O at 2.03 Å [PtO₆ octahedron, angles 81 to 99°]", "O": "1 Pd at 2.02 Å, 1 Pt at 2.03 Å (Pd–O–Pt 83°) and 4 Ba (2 at 2.85, 1 at 3.17 and 1 at 3.26 Å)"}, "shortest_distances_of_other_pairs_Å": {"Pd–Pt": 2.68, "Ba–Pd": 3.53, "Ba–Pt": 3.56}, "lowest_mixture_of_other_formulas": [{"formula": "BaPdO3", "space_group": "P6_3cm", "share_of_atoms": 0.5, "formation_energy_eV_per_atom": -1.664, "structure_is_by_analogy": true}, {"formula": "BaPtO3", "space_group": "P6_3cm", "share_of_atoms": 0.5, "formation_energy_eV_per_atom": -1.738, "structure_is_by_analogy": true}], "energy_above_that_mixture_meV_per_atom": 32}, "structure": {"cell": {"a": 5.691, "c": 5.366}, "sites": [["Ba", "2d", "1/3", "2/3", 0.2423], ["Pd", "1a", 0, 0, 0], ["Pt", "1b", 0, 0, 0.5], ["O", "6i", 0.1537, 0.8463, 0.7517]], "relaxed_in": "r²SCAN", "before_relaxation": {"source": "a calculated one from the Alexandria database", "space_group": "P-3m1", "cell": {"a": 5.763, "c": 5.473}, "sites": [["Ba", "2d", "1/3", "2/3", 0.2451], ["Pd", "1a", 0, 0, 0], ["Pt", "1b", 0, 0, 0.5], ["O", "6i", 0.1536, 0.8464, 0.7504]]}}, "notes_on_the_results": {"notes": ["In a separate calculation of its elastic constants at 0 K, a strain lowered the structure's energy, so it came out mechanically unstable. These values are for it undistorted.", "Through its 12 O, Ba shares faces with 8 Ba, 3 Pd and 3 Pt, and corners with 6 Ba, 3 Pd and 3 Pt. Through its 6 O, Pd shares faces with 6 Ba and 2 Pt, and corners with 6 Ba. Through its 6 O, Pt shares faces with 6 Ba and 2 Pd, and corners with 6 Ba.", "No moments survive from a start with parallel spins.", "The band gap is indirect, from M to L. The least direct gap lies at M."]}, "run_times": {"relaxation_and_ground_state": ["The learned potential PET-MAD, first guess at the structure, which DFT may not use (10 atoms): 12 s on 4 vCPUs (AMD EPYC).", "r²SCAN single point, 3 runs (10 atoms): from 10 s (48 k-points) to 13 s (336 k-points) on 4 vCPUs (AMD EPYC), summing to 36 s.", "r²SCAN relaxation (10 atoms, 80 k-points, 5 steps): 13 s on 4 vCPUs (AMD EPYC).", "r²SCAN single point with band energies, 3 runs (10 atoms, 80 k-points): from 8 s (bands at 11 k-points) to 12 s (bands at 75 k-points) on 4 vCPUs (AMD EPYC), summing to 30 s.", "r²SCAN+SOC single point with band energies (10 atoms, 48 k-points, bands at 10 k-points): 13 s on 4 vCPUs (AMD EPYC).", "Together these used 6.9 vCPU-minutes."]}}